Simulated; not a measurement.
{"formula": "Sc2FeIn8", "space_group": "P4/mmm", "property": "magnetic ground state among collinear orders", "method": {"name": "r²SCAN", "program": "dft", "known_error": "On metals of V to Ni other than oxides and halides in our tests, it told rightly whether a magnet has a net moment or is an antiferromagnet in 82 of 96, made strong magnets' net moments 14% too large on average, and gave moments to 13 of 22 that have no magnetic order. Its competing phases and elements may have used any of our builds. Put on one zero, their energies agreed within 0.13 meV per atom in nine of ten, but about one magnetic run in fifty ended in another state."}, "notes": ["The moments are spins alone, and a site's is that within a sphere whose radius is about 0.4 of its atom's shortest bond.", "r²SCAN puts the magnetic metals Cr, Fe and Co too low in energy beside many of their compounds, so one that has been made can seem unstable, most of all where that element is among its competing phases.", "Plain r²SCAN's moments in the antiferromagnetic metals that we tested were about right where the measured ones are large, but 1 to 2 μB too high where those are about 2 μB or less. Plain r²SCAN also gives moments, small or large, to many metals that have no magnetic order."], "caution": "Some of these results are doubtful; see the notes after them.", "values": {"magnetic_order": "antiferromagnetic", "kind_of_order_is_decided_in_this_method": true, "net_moment_μB_per_formula_unit": 0.0, "site_moments_μB": {"Fe": [2.48, -2.48]}, "list_of_orders": [{"order": "the ground state's order (spins opposed in all of the Fe–Fe pairs at 4.51 Å and all at 11.92 Å)", "energy_meV_per_magnetic_atom": -107}, {"order": "spins opposed in all of the Fe–Fe pairs at 4.51 Å and none at 11.92 Å", "energy_meV_per_magnetic_atom": -88}, {"order": "spins opposed in half of the Fe–Fe pairs at 4.51 Å and all at 11.92 Å", "energy_meV_per_magnetic_atom": -46}, {"order": "spins opposed in half of the Fe–Fe pairs at 4.51 Å and none at 11.92 Å", "energy_meV_per_magnetic_atom": -17.4}, {"order": "parallel spins", "energy_meV_per_magnetic_atom": 0}]}, "structure": {"cell": {"a": 4.511, "c": 11.911}, "sites": [["Sc", "2g", 0, 0, 0.3125], ["Fe", "1a", 0, 0, 0], ["In", "2e", 0, 0.5, 0.5], ["In", "2h", 0.5, 0.5, 0.3108], ["In", "4i", 0, 0.5, 0.1257]], "relaxed_in": "r²SCAN", "starting_structure": "a guess, made by putting other elements into a known structure and scaling its cell"}, "ground_state": {"method": "r²SCAN", "program": "dft", "energy_above_hull_meV_per_atom": 33}, "notes_on_the_results": {"notes": ["By their coarse meshes of k-points, the list's energies can be several meV off.", "Spins are opposed in all of the Fe–Fe pairs at 4.51 Å and in none at 6.38 Å. The spins form alternating (111) layers, 3.1 Å apart.", "This is the lowest state found from 11 collinear starts. The list's distances and energies, per Fe, are from rougher runs with fewer k-points, on the structure relaxed from parallel spins. With the two compared states relaxed and with the full k-points, this state lies 105 meV per Fe below parallel spins. The list leaves out further states, from +28 up."]}}